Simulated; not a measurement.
{"formula": "K3Pu2VS6", "space_group": "C2/m", "property": "magnetic ground state among collinear orders", "method": {"name": "r²SCAN", "program": "dft", "known_error": "On compounds of Ce, Yb and the actinides in our tests, it told rightly whether a magnet has a net moment or is an antiferromagnet in 29 of 41, and gave moments to 30 of 43 that have no magnetic order."}, "notes": ["The moments are spins alone, and a site's is that within a sphere whose radius is about 0.4 of its atom's shortest bond.", "A label such as S1 counts that element's sites, in the structure's order.", "The values with spin–orbit coupling rest on a further run, with no atom moved and the spins started along c. All the others leave it out. A small change in an actinide's spin doesn't show that the coupling matters little.", "The polarisation is averaged over about 0.1 eV.", "A partly filled 5f shell has several states in r²SCAN, and a calculation can end in one that is up to 0.1 eV per atom above the lowest, with another gap and another ranking of the magnetic orders.", "The moments on plutonium are the spins alone, without the orbital moment, which opposes the spin and is usually as large or larger. The real moments on plutonium, and their order, may be quite different, or they may vanish. With five 5f electrons plutonium's real moment is about 1 μB at most, and with six it is zero, so a larger spin here doesn't mean a larger real moment.", "r²SCAN can give a metal moments that are too large, or that the real one lacks, and can choose the wrong order."], "caution": "Some of these results are doubtful; see the notes after them.", "structure": {"cell": {"a": 6.833, "b": 12.042, "c": 7.649, "beta": 107.81}, "sites": [["K", "2a", 0, 0, 0], ["K", "4g", 0, 0.3313, 0], ["Pu", "4h", 0, 0.1654, 0.5], ["V", "2d", 0, 0.5, 0.5], ["S", "4i", 0.2507, 0, 0.6989], ["S", "8j", 0.2227, 0.3428, 0.6962]], "relaxed_in": "r²SCAN", "starting_structure": "a calculated one from the Alexandria database"}, "values": {"magnetic_order": "ferromagnetic", "kind_of_order_is_decided_in_this_method": false, "net_moment_μB_per_formula_unit": 12.0, "magnetisation_T": 0.47, "site_moments_μB": {"Pu": 4.56, "V": 2.26, "S1": -0.08, "S2": -0.08}, "spin_polarisation_at_fermi_level_percent": 100, "whole_band_gap_of_the_insulating_spin_eV": 3.28, "with_spin_orbit": {"sizes_of_spin_moments_μB": {"Pu": 4.34, "V": 2.3}, "net_spin_moment_μB_per_formula_unit": 11.7}, "without_it_on_the_same_k_points": {"sizes_of_spin_moments_μB": {"Pu": 4.56, "V": 2.26}, "net_spin_moment_μB_per_formula_unit": 12.0}, "list_of_orders": [{"order": "parallel spins", "energy_meV_per_magnetic_atom": 0}, {"order": "spins opposed in none of the Pu–V pairs at 3.95 Å, none at 4.03 Å and all at 7.63 Å", "energy_meV_per_magnetic_atom": 0.2}, {"order": "spins opposed in half of the Pu–V pairs at 3.95 Å, none at 4.03 Å and all at 7.63 Å", "energy_meV_per_magnetic_atom": 11.6}, {"order": "spins opposed in half of the Pu–V pairs at 3.95 Å, none at 4.03 Å and half at 7.63 Å", "energy_meV_per_magnetic_atom": 19.9}, {"order": "spins opposed in all of the Pu–V pairs at 3.95 Å, none at 4.03 Å and all at 7.63 Å", "energy_meV_per_magnetic_atom": 42}]}, "ground_state": {"method": "r²SCAN", "program": "dft", "energy_above_hull_meV_per_atom": 43}, "notes_on_the_results": {"notes": ["By their coarse meshes of k-points, the list's energies can be several meV off.", "The magnetic order is undecided, since the lowest states are too close to rank with confidence. One of them has opposed spins and no net moment, and the values are for another.", "This is the lowest state found from 12 collinear starts. The list's distances and energies, per Pu or V atom, are from rougher runs with fewer k-points, on the structure relaxed from parallel spins. With the full k-points, and relaxed only where that promised a gain, the best other state lies 0.3 meV per Pu or V atom higher. The list leaves out further states, from +33 up.", "It is a half-metal, with its gap in the minority spin. r²SCAN puts the filled 5f levels of plutonium too high and the empty ones too low, which can close a gap, and then makes its magnetic order and spin polarisation unreliable.", "The ground state's bands, in r²SCAN, touch or overlap only slightly, and that functional can close a real gap.", "Spin–orbit coupling takes the ground state's density of states at the Fermi level from 0.18 to 0.33 per eV per atom."]}}